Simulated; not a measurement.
{"formula": "SiS2", "space_group": "P2_1/c", "property": "lattice thermal conductivity", "of": {"temperature_K": 300}, "method": {"name": "the phonons' Boltzmann equation with three-phonon, four-phonon and isotope scattering, and wave-like tunnelling between branches, on forces from r²SCAN+rVV10", "program": "The DFT code, phono3py 4.13 and FourPhonon 1.3, with our own scripts for the force constants", "known_error": "In our test of r²SCAN+rVV10 near 300 K on 14 crystals of layers or chains, and none of molecules, it was typically a factor of 1.4 from the measured value, and mostly too high."}, "notes": ["The conductivity is a mean over directions, for the perfect lattice as it is at 0 K, whether or not that survives to this temperature.", "The force constants were fitted to the forces in 118 randomly displaced supercells, with Born charges found by perturbation theory with r²SCAN.", "Across weak bonds the value is the least sure: in three layered crystals, other random supercells moved it by 11 to 24%, and the ratio of the best direction to the worst by up to 37%.", "The strongest bonds set the cubic forces' share, which says little of a loosely held atom.", "The carriers' medians are weighted by the heat that each mode carries, and that of the free path needn't be the product of the other two. These medians follow whichever modes still carry the heat, so more scattering can raise them.", "The carriers' speed along a direction is only its part that way, and the figures that name no direction are of the mean.", "Branches are counted from the lowest at each wavevector.", "The phonons' mesh has 693 wavevectors, and a listed mode's share of the heat is that of all its equivalent wavevectors together. The modes nearest Γ also stand for the longer waves that the mesh misses, so their shares, and those of the lowest frequencies, depend on the mesh.", "Tunnelling between branches is in the conductivity, and is left out of the shares of the heat and of the medians. Tunnelling isn't calculated again for any figure in grains, with one isotope or without four-phonon scattering.", "The grains' walls are taken to scatter every phonon.", "Wavevectors q are in the reciprocal axes of the conventional cell.", "The remaining notes are on the crystal's structure and ground state.", "The gap in r²SCAN+rVV10 is typically 20 to 30% too narrow, by our tests."], "structure": {"cell": {"a": 6.192, "b": 7.814, "c": 5.843, "beta": 103.78}, "sites": [["Si", "4e", 0.1223, 0.1352, 0.1171], ["S", "4e", 0.2286, 0.6065, 0.5115], ["S", "4e", 0.2521, 0.1412, 0.4903]], "relaxed_in": "r²SCAN+rVV10", "starting_structure": "a calculated one from the Materials Project"}, "values": {"conductivity_W_per_m_K": 4.7, "conductivity_by_axis_W_per_m_K": {"a": 1.5, "b": 4.8, "c": 8.1}, "principal_conductivities_W_per_m_K": [1.2, 4.8, 8.1], "isotopically_pure_conductivity_W_per_m_K": 4.8, "conductivity_in_100_nm_grains_W_per_m_K": 3.6, "lattice_thermal_diffusivity_mm2_per_s": 3.2, "isochoric_heat_capacity_MJ_per_m3_K": 1.47, "heat_carriers": {"median_free_path_nm": 22, "median_speed_km_per_s": 2.2, "median_lifetime_ps": 8.7, "percent_of_heat_capacity_that_carries_half_the_heat": 3.2}, "heat_carriers_along_the_best_direction": {"median_speed_km_per_s": 2.2, "median_lifetime_ps": 9.5, "percent_of_heat_capacity_that_carries_half_the_heat": 1.8}, "heat_carriers_along_the_worst_direction": {"median_speed_km_per_s": 1.4, "median_lifetime_ps": 13, "percent_of_heat_capacity_that_carries_half_the_heat": 0.45}, "frequency_below_which_heat_is_carried_cm-1": {"50%": 58, "90%": 221}, "percent_of_heat_by_frequency_cm-1": {"0 to 50": 43, "50 to 100": 25, "100 to 150": 12, "150 to 200": 7, "200 to 250": 6, "250 to 300": 4, "over 300": 4}, "percent_of_heat_by_branch": {"1": 22, "2": 19, "3": 21, "4": 3, "5": 2, "6": 4, "7 to 36": 29}, "modes_that_carry_the_most_heat": [{"branch": 3, "at": "q = (1/9, 0, −1/11)", "equivalent_wavevectors": 2, "frequency_cm-1": 30, "speed_km_per_s": 5.6, "lifetime_ps": 35, "percent_of_heat": 1.9}, {"branch": 3, "at": "q = (0, 0, 1/11)", "equivalent_wavevectors": 2, "frequency_cm-1": 31, "speed_km_per_s": 5.7, "lifetime_ps": 33, "percent_of_heat": 1.7}, {"branch": 3, "at": "q = (0, 1/7, 1/11)", "equivalent_wavevectors": 4, "frequency_cm-1": 41, "speed_km_per_s": 5.3, "lifetime_ps": 15, "percent_of_heat": 1.3}, {"branch": 2, "at": "q = (0, 1/7, 1/11)", "equivalent_wavevectors": 4, "frequency_cm-1": 21, "speed_km_per_s": 2.6, "lifetime_ps": 51, "percent_of_heat": 1.1}, {"branch": 3, "at": "q = (0, 1/7, 0)", "equivalent_wavevectors": 2, "frequency_cm-1": 22, "speed_km_per_s": 3.5, "lifetime_ps": 47, "percent_of_heat": 1.1}, {"branch": 2, "at": "q = (0, 0, 1/11)", "equivalent_wavevectors": 2, "frequency_cm-1": 19, "speed_km_per_s": 3.5, "lifetime_ps": 55, "percent_of_heat": 1.1}, {"branch": 3, "at": "q = (1/9, 1/7, −1/11)", "equivalent_wavevectors": 4, "frequency_cm-1": 43, "speed_km_per_s": 4.9, "lifetime_ps": 14, "percent_of_heat": 1.0}, {"branch": 2, "at": "q = (2/9, 0, −1/11)", "equivalent_wavevectors": 2, "frequency_cm-1": 31, "speed_km_per_s": 5.1, "lifetime_ps": 29, "percent_of_heat": 1.0}], "heat_capacity_weighted_anharmonic_linewidth_percent_of_frequency": 0.79, "cubic_forces_at_classical_thermal_displacements_percent_of_harmonic": 15, "four_phonon_percent_of_heat_carrying_phonons_scattering": 10, "tunnelling_percent_of_conductivity": 2}, "ground_state": {"method": "r²SCAN+rVV10", "program": "dft", "energy_above_hull_meV_per_atom": 0, "magnetic_order": "none"}, "notes_on_the_results": {"notes": ["The direction of the lowest principal value lies 2° from the normal to b and c.", "The conductivity would be 13% higher without four-phonon scattering, and 6% lower in the relaxation-time approximation.", "Our own correction for the longest sound waves, which phono3py's mesh samples poorly, gives 7% of the conductivity.", "A separate calculation of its harmonic spectrum, by frozen waves, found no imaginary mode at its own wavevectors."]}, "run_times": {"this_property": ["Drawing of randomly displaced supercells: 1 s on 4 vCPUs (AMD EPYC).", "r²SCAN+rVV10 single point, 122 runs: from 5 s (36 atoms, 12 k-points) to 19 s (60 atoms, 18 k-points) on 16 vCPUs (AMD EPYC), summing to 18 min.", "r²SCAN DFPT permittivity and Born charges with their ground state (12 atoms, 36 k-points, further k-points of its own for the field's response): 23 s on 4 vCPUs (AMD EPYC 9R45).", "phono3py and FourPhonon, phonon Boltzmann transport with three-phonon scattering and randomly sampled four-phonon processes, after a fit of force constants to given forces (12 atoms, 693 three-phonon q-points): 4.6 min on 16 vCPUs (AMD EPYC).", "Together these used 6.0 vCPU-hours."]}}